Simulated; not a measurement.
{"series": "Binding of C₂H₈N₂, to give M(I) with 2 × ethylenediamine, at a net charge of +1", "what_changes": "the element M", "about": "These values are gathered from the members' own records, and the series may have further members that aren't given here. A pair of members is compared in the methods that have both. The methods disagree on it if two put it in opposite orders, each by more than any stated margin, and it's otherwise too close to tell if one is within that margin. Signs are counted likewise. A percentage is null where the mean size is within the margin. Agreement between methods doesn't show that they're right.", "quantities": [{"quantity": "log₁₀ K of binding, with 12 outer waters", "methods_and_checks": ["Single points in def2-TZVPD and SMD water, with any CCSD(T) in a local approximation (DLPNO) and near its basis limit, on B3LYP-D4's structures and vibrations of the lowest forms that a learned potential proposed, at 25 °C. Any CCSD(T) has ωB97M-V's outer waters. All methods share their arrangements, which scatter by about 6 kJ/mol a solute, so small differences between members may be chance. Against 553 binding constants that were measured, or follow from measured constants, ωB97M-V's values with 12 outer waters were 2.5 powers of ten off on average (50% of their mean size), with a mean error of +1.8. The other methods' average misses were: PBE0-D3(BJ) 3.3, r²SCAN-D4 2.9, CCSD(T) 2.5 (on 131). Between like-charged cases that differ only in the ion or the ligand, the 2741 changes were off by 67% of their measured mean size, and 92% of the 1754 of a power of ten or more had the right sign. Within one oxidation state, the 2708 changes were off by 67% of their measured mean size, and 92% of the 1736 of a power of ten or more had the right sign. The check of ωB97M-V, whose marks were 2 powers of ten, 50% and 85%, was missed."], "members": [{"member": "Cu", "note": "[Cu(C₂H₈N₂)(H₂O)]⁺ + C₂H₈N₂ ⇌ [Cu(C₂H₈N₂)₂]⁺ + H₂O. Its record lists a doubt.", "ωB97M-V": 7.1, "PBE0-D3(BJ)": 6.7, "r²SCAN-D4": 7.7, "CCSD(T)": 6.8}, {"member": "Ag", "note": "[Ag(C₂H₈N₂)(H₂O)₂]⁺ + C₂H₈N₂ ⇌ [Ag(C₂H₈N₂)₂]⁺ + 2 H₂O. Its record lists a doubt.", "ωB97M-V": 5.8, "PBE0-D3(BJ)": 5.3, "r²SCAN-D4": 5.8, "CCSD(T)": 6.6}], "agreement": {"margin": 0.5, "all methods": {"on_each_member's_sign": {"agree": 2, "disagree": 0}, "on_each_pair's_order": {"agree": 0, "disagree": 0, "too_close_to_tell": 1}}, "PBE0-D3(BJ) against ωB97M-V": {"on_each_member's_sign": {"agree": 2, "disagree": 0}, "on_each_pair's_order": {"agree": 1, "disagree": 0}, "mean_difference": -0.45, "mean_absolute_difference_as_percent_of_the_mean_size": 7.0, "mean_absolute_difference_in_changes_between_members_as_percent_of_their_mean_size": 7.7}, "r²SCAN-D4 against ωB97M-V": {"on_each_member's_sign": {"agree": 2, "disagree": 0}, "on_each_pair's_order": {"agree": 1, "disagree": 0}, "mean_difference": 0.3, "mean_absolute_difference_as_percent_of_the_mean_size": 4.7, "mean_absolute_difference_in_changes_between_members_as_percent_of_their_mean_size": 46.2}, "CCSD(T) against ωB97M-V": {"on_each_member's_sign": {"agree": 2, "disagree": 0}, "on_each_pair's_order": {"agree": 0, "disagree": 0, "too_close_to_tell": 1}, "mean_difference": 0.25, "mean_absolute_difference_as_percent_of_the_mean_size": 8.5, "mean_absolute_difference_in_changes_between_members_as_percent_of_their_mean_size": 84.6}}}, {"quantity": "log₁₀ K of binding, with no outer waters", "methods_and_checks": ["Single points in def2-TZVPD and SMD water, with any CCSD(T) in a local approximation (DLPNO) and near its basis limit, on B3LYP-D4's structures and vibrations of the lowest forms that a learned potential proposed, at 25 °C. Each species' form was chosen by ωB97M-V, allowing for outer waters, and so needn't be its lowest without them, or in another method. Against 553 binding constants that were measured, or follow from measured constants, ωB97M-V's values with no outer waters were 9.3 powers of ten off on average (185% of their mean size), with a mean error of +9.3. The other methods' average misses were: PBE0-D3(BJ) 10.0, r²SCAN-D4 10.1, LC-ωPBE-D3(BJ) 10.4, CCSD(T) 9.1 (on 188). Between like-charged cases that differ only in the ion or the ligand, the 2741 changes were off by 121% of their measured mean size, and 93% of the 1754 of a power of ten or more had the right sign. Within one oxidation state, the 2708 changes were off by 120% of their measured mean size, and 93% of the 1736 of a power of ten or more had the right sign. The check of ωB97M-V, whose marks were 2 powers of ten, 50% and 85%, was missed."], "members": [{"member": "Cu", "note": "[Cu(C₂H₈N₂)(H₂O)]⁺ + C₂H₈N₂ ⇌ [Cu(C₂H₈N₂)₂]⁺ + H₂O. Its record lists a doubt.", "ωB97M-V": 7.2, "PBE0-D3(BJ)": 7.8, "r²SCAN-D4": 8.4, "LC-ωPBE-D3(BJ)": 9.0, "CCSD(T)": 6.9}, {"member": "Ag", "note": "[Ag(C₂H₈N₂)(H₂O)₂]⁺ + C₂H₈N₂ ⇌ [Ag(C₂H₈N₂)₂]⁺ + 2 H₂O. Its record lists a doubt.", "ωB97M-V": 6.8, "PBE0-D3(BJ)": 7.5, "r²SCAN-D4": 7.1, "LC-ωPBE-D3(BJ)": 8.3, "CCSD(T)": 7.7}], "agreement": {"margin": 0.5, "all methods": {"on_each_member's_sign": {"agree": 2, "disagree": 0}, "on_each_pair's_order": {"agree": 0, "disagree": 1}}, "PBE0-D3(BJ) against ωB97M-V": {"on_each_member's_sign": {"agree": 2, "disagree": 0}, "on_each_pair's_order": {"agree": 0, "disagree": 0, "too_close_to_tell": 1}, "mean_difference": 0.65, "mean_absolute_difference_as_percent_of_the_mean_size": 9.3, "mean_absolute_difference_in_changes_between_members_as_percent_of_their_mean_size": null}, "r²SCAN-D4 against ωB97M-V": {"on_each_member's_sign": {"agree": 2, "disagree": 0}, "on_each_pair's_order": {"agree": 0, "disagree": 0, "too_close_to_tell": 1}, "mean_difference": 0.75, "mean_absolute_difference_as_percent_of_the_mean_size": 10.7, "mean_absolute_difference_in_changes_between_members_as_percent_of_their_mean_size": null}, "LC-ωPBE-D3(BJ) against ωB97M-V": {"on_each_member's_sign": {"agree": 2, "disagree": 0}, "on_each_pair's_order": {"agree": 0, "disagree": 0, "too_close_to_tell": 1}, "mean_difference": 1.65, "mean_absolute_difference_as_percent_of_the_mean_size": 23.6, "mean_absolute_difference_in_changes_between_members_as_percent_of_their_mean_size": null}, "CCSD(T) against ωB97M-V": {"on_each_member's_sign": {"agree": 2, "disagree": 0}, "on_each_pair's_order": {"agree": 0, "disagree": 0, "too_close_to_tell": 1}, "mean_difference": 0.3, "mean_absolute_difference_as_percent_of_the_mean_size": 8.6, "mean_absolute_difference_in_changes_between_members_as_percent_of_their_mean_size": null}}}, {"quantity": "the product's shortest bond from the centre to that ligand, in Å", "methods_and_checks": ["B3LYP-D4 in C-PCM water, with no outer waters. Each species' form was chosen by ωB97M-V, allowing for outer waters, and so needn't be its lowest without them, or in another method."], "members": [{"member": "Cu", "note": "In [Cu(C₂H₈N₂)₂]⁺.", "B3LYP-D4": 2.14}, {"member": "Ag", "note": "In [Ag(C₂H₈N₂)₂]⁺.", "B3LYP-D4": 2.379}]}]}